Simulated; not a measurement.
{"formula": "K2Co3V2O8(OH)2", "space_group": "C2/m", "property": "a calculation that gave no result", "of": {"calculation": "Bader's analysis"}, "method": {"name": "Bader's analysis, for the crystal as relaxed in r²SCAN+U (U = 2.3 eV on Co and 1 eV on V)", "program": "dft"}, "notes": ["The remaining notes are on the crystal's structure and ground state.", "In our tests on oxides, the gap in r²SCAN with a U missed measured ones by 0.5 eV on average, and was about as often too wide as too narrow.", "r²SCAN+U can choose the wrong magnetic order, or give one to a crystal that really has none."], "structure": {"cell": {"a": 15.1, "b": 5.97, "c": 5.25, "beta": 104.72}, "sites": [["K", "4i", 0.2352, 0, 0.2949], ["Co", "2a", 0, 0, 0], ["Co", "4h", 0, 0.261, 0.5], ["V", "4i", 0.3818, 0, 0.9112], ["O", "4i", 0.0704, 0, 0.7158], ["O", "4i", 0.2665, 0, 0.8213], ["O", "4i", 0.4174, 0, 0.2534], ["O", "8j", 0.0823, 0.2613, 0.2222], ["H", "4i", 0.1369, 0, 0.7523]], "relaxed_in": "r²SCAN+U (U = 2.3 eV on Co and 1 eV on V)", "starting_structure": "a calculated one from the Open Quantum Materials Database"}, "ground_state": {"method": "r²SCAN+U", "program": "dft", "energy_above_hull_meV_per_atom": 0, "magnetic_order": "antiferromagnetic"}, "notes_on_the_results": {"notes": ["The DFT code has no result, since this run didn't finish."]}, "run_times": {"this_calculation": ["r²SCAN+U single point with Bader charges, stopped by an error, 2 runs (38 atoms, 105 k-points, spin-polarised): 6.9 to 7.4 min each on 16 vCPUs (AMD EPYC).", "r²SCAN+U single point with Bader charges, stopped by an error (38 atoms, 105 k-points, spin-polarised): 8.9 min on 32 vCPUs (AMD EPYC).", "Together these used 8.5 vCPU-hours."]}}